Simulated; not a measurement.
{"formula": "SnP2H8Br6", "space_group": "Fm-3m", "property": "relaxed structure and formation energy", "method": {"name": "r²SCAN+rVV10", "program": "dft", "known_error": "On molecular and organic crystals with hydrogen in our tests, none with a Hubbard U, it put 14 formation energies 0.1 eV per atom below their measured enthalpies, and made volumes 5% too small, on average. Its competing phases and elements may have used any of our builds. Put on one zero, their energies agreed within 0.13 meV per atom in nine of ten, but about one magnetic run in fifty ended in another state."}, "notes": ["A learned potential took the relaxation's first steps, and DFT finished it. No distortion of lower symmetry was looked for, except any that an order of spins or orbitals brings, so the crystal may be unstable against one.", "The values with spin–orbit coupling rest on a further run, with no atom moved. All the others leave it out.", "The hull is built from a list of measured and predicted phases of these elements, in the same method. Most of those were relaxed by a learned potential and then loosely by DFT, which in a few left the potential's cell as it was.", "The formation energy leaves out zero-point energy, which matters with so much hydrogen.", "The cohesive energy is relative to free atoms, and not to free molecules.", "Our list of phases has no other structure of this formula, so none was compared."], "caution": "Some of these results are doubtful; see the notes after them.", "values": {"formation_energy_eV_per_atom": -0.396, "energy_above_hull_meV_per_atom": 0, "cohesive_energy_eV_per_atom": 2.64, "band_gap_eV": 1.67, "gap_is_direct": true, "least_direct_gap_eV": 1.67, "density_g_per_cm3": 3.36, "volume_Å3_per_atom": 19.42, "magnetic_order": "none", "formation_energy_with_spin_orbit_eV_per_atom": -0.394, "band_gap_with_spin_orbit_eV": 1.58, "least_direct_gap_with_spin_orbit_eV": 1.58, "dimensions_of_bonding": 0, "is_polar": false, "nearest_neighbours_Å": {"P–H": 1.4, "Sn–Br": 2.63}, "neighbours": {"Sn": "6 Br at 2.63 Å [SnBr₆ octahedron]", "P": "4 H at 1.40 Å", "H": "1 P at 1.40 Å", "Br": "1 Sn at 2.63 Å"}, "lowest_mixture_of_other_formulas": [{"formula": "PH4Br", "space_group": "P4/nmm", "share_of_atoms": 0.706, "formation_energy_eV_per_atom": -0.229, "structure_is_from": "the Materials Project"}, {"formula": "SnBr4", "space_group": "P2_1/c", "share_of_atoms": 0.294, "formation_energy_eV_per_atom": -0.744, "structure_is_from": "the Materials Project"}], "energy_above_that_mixture_meV_per_atom": -16}, "structure": {"cell": {"a": 10.971}, "sites": [["Sn", "4a", 0, 0, 0], ["P", "8c", 0.25, 0.25, 0.25], ["H", "32f", 0.3236, 0.3236, 0.3236], ["Br", "24e", 0.2395, 0, 0]], "relaxed_in": "r²SCAN+rVV10", "before_relaxation": {"source": "a calculated one, made by putting other elements into a structure from the Materials Project or the Crystallography Open Database and relaxing it with the learned potential PET-OMat", "space_group": "Fm-3m", "cell": {"a": 11.291}, "sites": [["Sn", "4a", 0, 0, 0], ["P", "8c", 0.25, 0.25, 0.25], ["H", "32f", 0.3221, 0.3221, 0.3221], ["Br", "24e", 0.236, 0, 0]]}}, "notes_on_the_results": {"notes": ["The strongest bonds, judged by their lengths, form separate SnBr₆ and PH₄ groups, and the shortest contact between those is H–Br at 2.89 Å. Between atoms other than H it is P–Br at 3.88 Å.", "The formation energy is relative to grey Sn, black P (measured enthalpies usually start from red P or else from white P, which lies higher), H₂ molecules and solid Br₂.", "No moments survive from a start with parallel spins.", "The band gap is direct, at Γ.", "In our tests on crystals of molecules, so narrow a gap in r²SCAN+rVV10 was typically 25 to 40% narrower than HSE06's, which may itself be too narrow."]}, "run_times": {"relaxation_and_ground_state": ["r²SCAN+rVV10 single point, 2 runs (17 atoms): 7 s (16 k-points) and 10 s (3×3×3 k-mesh, spin-polarised) on 4 vCPUs (Intel Xeon).", "r²SCAN+rVV10 relaxation (17 atoms, 3×3×3 k-mesh, 6 steps): 13 s on 4 vCPUs (Intel Xeon).", "r²SCAN+rVV10 relaxation (17 atoms, 5×5×5 k-mesh, 2 steps): 7 s on 16 vCPUs (Intel Xeon).", "r²SCAN+rVV10 single point with band energies, 2 runs (17 atoms, 3×3×3 k-mesh): 7 s (bands at 2 k-points) and 11 s (bands at 20 k-points) on 4 vCPUs (Intel Xeon).", "r²SCAN+rVV10+SOC single point with band energies (17 atoms, 16 k-points, bands at 6 k-points): 10 s on 16 vCPUs (Intel Xeon).", "Together these used 7.7 vCPU-minutes."]}}